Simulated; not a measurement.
{"formula": "MnO2", "space_group": "Pnma", "property": "lattice thermal conductivity", "of": {"temperature_K": 300}, "method": {"name": "the phonons' Boltzmann equation with three-phonon, four-phonon and isotope scattering but none by spins, and wave-like tunnelling between branches, on forces from r²SCAN+U", "program": "The DFT code, phono3py 4.13 and FourPhonon 1.3, with our own scripts for the force constants", "known_error": "In our test of r²SCAN near 300 K on 44 crystals that are bonded in three dimensions, it lay typically 13% above single crystals' measured values and 50% above polycrystals', and one in ten was off by a factor of 2. None of those was a metal or a magnet, or held hydrogen."}, "notes": ["The conductivity is a mean over directions, for the perfect lattice as it is at 0 K, whether or not that survives to this temperature.", "The force constants were fitted to the forces in 118 randomly displaced supercells, with Born charges found by perturbation theory with PBEsol+U, on the crystal as relaxed in that, with a U of 3.9 eV on Mn.", "The forces are those of the antiferromagnetic state that was calculated, at 0 K. Heat that the spins carry is left out, and so is their scattering of phonons. That scattering would lower the lattice's part, above all where the spins are disordered. In our test at 300 K, MnF₂, MnO and MnTe, and NiO and Fe₂O₃ with a U, came out at 0.7 to 1.4 times their measured conductivities, but Cr₂O₃ at 3.4 times.", "The strongest bonds set the cubic forces' share, which says little of a loosely held atom.", "The carriers' medians are weighted by the heat that each mode carries, and that of the free path needn't be the product of the other two. These medians follow whichever modes still carry the heat, so more scattering can raise them.", "The carriers' speed along a direction is only its part that way, and the figures that name no direction are of the mean.", "Branches are counted from the lowest at each wavevector.", "The phonons' mesh has 675 wavevectors, and a listed mode's share of the heat is that of all its equivalent wavevectors together. The modes nearest Γ also stand for the longer waves that the mesh misses, so their shares, and those of the lowest frequencies, depend on the mesh.", "The grains' walls are taken to scatter every phonon. The values by axis within one grain have the bulk crystal's tunnelling.", "An element's sites are numbered in the order in which the structure lists them.", "The heat capacity and the diffusivity too are the vibrations' alone.", "Wavevectors q are in the reciprocal axes of the conventional cell.", "The remaining notes are on the crystal's structure and ground state.", "In our tests on oxides, the gap in r²SCAN with a U missed measured ones by 0.5 eV on average, and was about as often too wide as too narrow.", "r²SCAN+U can choose the wrong magnetic order, or give one to a crystal that really has none."], "structure": {"cell": {"a": 9.24, "b": 2.863, "c": 4.52}, "sites": [["Mn", "4c", 0.1347, 0.25, 0.0285], ["O", "4c", 0.28, 0.25, 0.3211], ["O", "4c", 0.4655, 0.25, 0.7145]], "relaxed_in": "r²SCAN+U (U = 1.7 eV on Mn)", "starting_structure": "a measured one from the Crystallography Open Database"}, "values": {"conductivity_W_per_m_K": 66, "conductivity_by_axis_W_per_m_K": {"a": 44, "b": 110, "c": 39}, "isotopically_pure_conductivity_W_per_m_K": 66, "conductivity_in_100_nm_grains_W_per_m_K": 32, "conductivity_by_axis_within_one_100_nm_grain_W_per_m_K": {"a": 20, "b": 60, "c": 16}, "frequency_below_which_heat_is_carried_in_100_nm_grains_cm-1": {"50%": 173, "90%": 333}, "percent_of_heat_by_the_lowest_three_branches_in_100_nm_grains": 46, "lattice_thermal_diffusivity_mm2_per_s": 23, "isochoric_heat_capacity_MJ_per_m3_K": 2.84, "heat_carriers": {"median_free_path_nm": 98, "median_speed_km_per_s": 4.1, "median_lifetime_ps": 20, "percent_of_heat_capacity_that_carries_half_the_heat": 2.9}, "heat_carriers_along_the_best_direction": {"median_speed_km_per_s": 3.9, "median_lifetime_ps": 16, "percent_of_heat_capacity_that_carries_half_the_heat": 2.7}, "heat_carriers_along_the_worst_direction": {"median_speed_km_per_s": 2.8, "median_lifetime_ps": 34, "percent_of_heat_capacity_that_carries_half_the_heat": 0.65}, "frequency_below_which_heat_is_carried_cm-1": {"50%": 128, "90%": 278}, "percent_of_heat_by_frequency_cm-1": {"0 to 50": 14, "50 to 100": 23, "100 to 150": 23, "150 to 200": 16, "200 to 250": 11, "250 to 300": 5, "300 to 350": 4, "over 350": 4}, "percent_of_heat_by_branch": {"1": 25, "2": 20, "3": 14, "4": 15, "5": 9, "6": 4, "7 to 36": 14}, "modes_that_carry_the_most_heat": [{"branch": 4, "at": "q = (1/5, 1/15, 1/9)", "equivalent_wavevectors": 8, "frequency_cm-1": 106, "speed_km_per_s": 8.0, "lifetime_ps": 35, "percent_of_heat": 2.1}, {"branch": 4, "at": "q = (1/5, 1/15, 0)", "equivalent_wavevectors": 4, "frequency_cm-1": 96, "speed_km_per_s": 8.8, "lifetime_ps": 47, "percent_of_heat": 1.8}, {"branch": 3, "at": "q = (0, 0, 1/9)", "equivalent_wavevectors": 2, "frequency_cm-1": 44, "speed_km_per_s": 5.3, "lifetime_ps": 190, "percent_of_heat": 1.8}, {"branch": 2, "at": "q = (1/5, 0, 1/9)", "equivalent_wavevectors": 4, "frequency_cm-1": 50, "speed_km_per_s": 4.7, "lifetime_ps": 140, "percent_of_heat": 1.7}, {"branch": 1, "at": "q = (0, 1/15, 1/9)", "equivalent_wavevectors": 4, "frequency_cm-1": 46, "speed_km_per_s": 4.0, "lifetime_ps": 170, "percent_of_heat": 1.5}, {"branch": 2, "at": "q = (1/5, 0, 0)", "equivalent_wavevectors": 2, "frequency_cm-1": 40, "speed_km_per_s": 5.5, "lifetime_ps": 170, "percent_of_heat": 1.4}, {"branch": 1, "at": "q = (0, 1/15, 0)", "equivalent_wavevectors": 2, "frequency_cm-1": 31, "speed_km_per_s": 4.1, "lifetime_ps": 270, "percent_of_heat": 1.4}, {"branch": 1, "at": "q = (1/5, 1/15, 1/9)", "equivalent_wavevectors": 8, "frequency_cm-1": 48, "speed_km_per_s": 4.1, "lifetime_ps": 90, "percent_of_heat": 1.4}], "heat_capacity_weighted_anharmonic_linewidth_percent_of_frequency": 0.42, "cubic_forces_at_classical_thermal_displacements_percent_of_harmonic": 12, "four_phonon_percent_of_heat_carrying_phonons_scattering": 2, "tunnelling_percent_of_conductivity": 0}, "measured": ["Measured on MnO2 (α, I4/m): thermal conductivity 0.65 W/(m K) (300 K, n-type, hydrothermally synthesized sample).", "Measured on MnO2 (phase not stated): thermal conductivity 7.234 W/(m K) (298 K)."], "ground_state": {"method": "r²SCAN+U", "program": "dft", "energy_above_hull_meV_per_atom": 0, "magnetic_order": "antiferromagnetic"}, "notes_on_the_results": {"notes": ["The conductivity would be 3% higher without four-phonon scattering, and 5% lower in the relaxation-time approximation.", "Our own correction for the longest sound waves, which phono3py's mesh samples poorly, gives 9% of the conductivity.", "By the fitted force constants, the lowest optical mode at Γ is 61 cm⁻¹, moving the atoms mostly along c, with 53% of its kinetic energy on O (45% on O1) and 47% on Mn; and the lowest mode of the waves that double the cell, at q = (1/2, 0, 0), is 57 cm⁻¹, moving the atoms mostly along c, with 57% of its kinetic energy on Mn and 43% on O (30% on O1 and 13% on O2).", "A separate calculation of its harmonic spectrum, by frozen waves, found no imaginary mode at its own wavevectors."]}, "run_times": {"this_property": ["Drawing of randomly displaced supercells: 2 s on 4 vCPUs (AMD EPYC).", "r²SCAN+U single point, 122 runs (spin-polarised): from 14 s (48 atoms, 12 k-points) to 2.1 min (60 atoms, 36 k-points) on 16 vCPUs (AMD EPYC), summing to 57 min.", "PBEsol+U single point, 2 runs (12 atoms, spin-polarised): 9 s (80 k-points) and 26 s (324 k-points) on 4 vCPUs (AMD EPYC).", "PBEsol+U relaxation (12 atoms, 80 k-points, spin-polarised, 8 steps): 19 s on 4 vCPUs (AMD EPYC).", "PBEsol+U single point with band energies (12 atoms, 324 k-points, bands at 158 k-points, spin-polarised): 15 s on 16 vCPUs (AMD EPYC).", "PBEsol+U single point with band energies (12 atoms, 324 k-points, bands at 6 k-points, spin-polarised): 18 s on 4 vCPUs (AMD EPYC).", "PBEsol+U DFPT permittivity and Born charges with their ground state (12 atoms, 150 k-points, 240-point k-mesh for the field's response in a reduced basis, 448-point k-mesh for the sum of the electric susceptibility, spin-polarised): 3.8 min on 16 vCPUs (AMD EPYC).", "phono3py and FourPhonon, phonon Boltzmann transport with three-phonon scattering and randomly sampled four-phonon processes, after a fit of force constants to given forces (12 atoms, 675 three-phonon q-points): 3.0 min on 16 vCPUs (AMD EPYC).", "Together these used 17 vCPU-hours."]}}